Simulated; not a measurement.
{"film": "amorphous SnO₂", "defect": "one H in an oxygen vacancy", "series": "Single H atoms in oxygen vacancies in amorphous SnO₂, from site to site", "method": "Plane-wave PAW DFT in our DFT code, at the one k-point (¼, ¼, ¼) and at the film's own fixed lattice. r²SCAN found the structures, with the middle of a smooth cutoff at 330 eV in the searches and then at 540 eV. HSE06, DD-PBE0 and HISS are single points at those structures, at 510 eV. DD-PBE0 has 1/ε∞ = 0.259 of exact exchange, by the film's calculated ε∞, and HISS is a double range-separated hybrid. An even number of electrons was relaxed without spin, and then tested for a lower magnetic state in r²SCAN, but in the hybrids only at saddles with a narrow gap. \"HSE06, relaxed\" is no single point, but has each structure converged again in HSE06. At each charge DFT relaxed starting structures about the site, and for a full shell that stayed there a learned potential proposed more. The lowest form at the site was taken, which needn't be the lowest in the cell. Where hops were searched, it then settled, step by step, into any lower minimum that it reaches with its electrons kept, either over less than 0.2 eV or, if that minimum is no hop away, by a way no higher than its lowest hop. Values are for the settled form unless they say otherwise. Only forms with the H on metal were searched, and a hydroxyl beside trapped electrons may lie lower, as one did by 1.1 eV in r²SCAN in a cell of amorphous SnO₂. Further electrons count as the defect's if a metal within 4.2 Å of the H has a good share of them, so their trap may be a new bond beside it. Some starts at −1 moved metals, an O or the H by 1 to 3 Å to make room for one, and how fast such a form arises is unknown. The learned potential followed up only the first round of those starts, and only where that gave a new or lower form. A formation energy has the Fermi level at the conduction edge, counts O from ½O₂ and H from ½H₂ at rest, and has Kumagai and Oba's correction for a charge's images. A level (q/q′) is the Fermi level at which those charges tie. Levels are counted from the same method's conduction edge in the perfect cell, with its atoms at rest, so a negative one is in the gap and a positive one in the band. That edge is at Γ, from a 2×2×2 mesh. Electrons that spread over more than a quarter of the atoms are the band's, and give no value. Atoms' shares and charges, lengths and harmonic wavenumbers are r²SCAN's. A free energy adds the ideal gas and three modes for each atom that comes or goes, and no other change in the film's vibrations or edges. To see whether the glass itself had relaxed, each full shell's form was undone, with any missing O put back in the best of up to 25 holes. A form one hop away wasn't, and may include such a gain. It's the end of one of the lowest few hops, and others may end lower. A metal counts as bonded to O and to H within 2.6 and 2.35 Å for Sn. A bond to O is broken or made if it passes that by 0.15 Å on both sides. Coordinates are in Å from the O, the vacant site, the H or the middle of two H.", "film's_making": "The film is modelled by 6 cubic and periodic cells of 156 atoms, with no surface and no hydrogen of their own. They're fully oxidised (Sn at +4), so no cation dopes them, and they have no carriers. A learned potential cooled each from a melt, at 30 K/ps from 1,900 to 700 K, at no pressure. r²SCAN relaxed the cells to zero pressure, though a cube keeps a shear stress, mostly of 1 to 2 GPa, and aged them: it put a vacancy (neutral, and +2) or a proton at each O, or a hydride beside each metal atom, relaxed, undid that and relaxed again, and kept forms that were over 0.04 eV lower with no O–O or metal–metal bond. A wider search can still find lower ones. A sputtered or ALD film isn't made so, and its structure may differ.", "known_errors": "A random sample of defects was repeated, across some tens of amorphous oxides of In or Sn with various other cations. At the same structures, 34 r²SCAN levels differed in VASP by 0.03 eV, and 70 formation energies by 0.05 (root mean squares; 2 and 4% of the gap). From each method's conduction edge, 136 levels lay on average 0.53 eV higher in r²SCAN than in the RPA with G₀W₀'s edge, and 0.38 higher in HSE06 (20 and 14% of G₀W₀'s gap). DD-PBE0's and HISS's differed from the RPA's by 2 and 4% of it (root mean squares), though their gaps are 19 and 23% wider. None of those was a one-electron level, or that of a hydroxyl's own search. The following tests are of the same methods in amorphous In–Ga–Zn oxides, and not in this film. At 34 sites r²SCAN's search was repeated with twice the effort and another seed. Of their 60 forms, 49 kept their energy within 0.05 eV. Seven came out lower, by up to 0.4 eV (about 30% of r²SCAN's gap), and four higher, by up to 0.75. Forms in five compositions were relaxed again in cells eight times as large, in r²SCAN at the lower cutoff and with no new search. Some bare vacancies then gave their electrons to the band, and fell by 0.4 to 1.5 eV (30% of r²SCAN's gap or more), so the small cell can hold forms that a film wouldn't. They were all three neutral ones whose filled level lay within 0.3 eV of the conduction edge, three of 13 from there to 0.7, and seven of nine at +1 within 0.6, but none of 13 deeper forms. With electrons kept at the defect, 39 levels moved by 0.05 eV (root mean square; 4% of that gap), and 81 formation energies by 0.06, but 20 others, in which more than five atoms move over 0.5 Å, by 0.18 (15%). Those tests were made before starts that rearrange the film were added at −1. With about twice the starts, that form's energy then stayed within 0.05 eV at 11 of 16 sites, fell at two, by up to 0.7 eV (about half of r²SCAN's gap), and rose at three, by up to 0.5. In cells eight times as large, 20 forms with two electrons trapped beside one H were relaxed again too. Five of the nine whose filled level lay over r²SCAN's conduction edge or within 0.3 eV of it gave them to the band, but none of 11 deeper ones. With their electrons kept, their levels moved by 0.05 eV (root mean square; 3% of r²SCAN's gap).", "lab_check": "Nothing that this method gives for defects in this film has been checked against measurements. Against six measured amorphous oxides with Sn or Mg, HSE06's gaps were on average 31% too narrow, and HISS's and DD-PBE0's 12 and 15% off (root mean squares). What follows is of the same method in oxides of In, Ga and Zn alone. We found no measured thermodynamic level or formation energy of this defect in an amorphous film, so those and their trends with composition are unchecked. In crystalline ZnO, r²SCAN makes H on an O site a shallow donor, as is observed. Five of hydrogen's harmonic wavenumbers in crystalline ZnO and In₂O₃ were 5.3% from measured ones in r²SCAN (root mean square, with the stretches' anharmonicity taken out), which just misses our bar of 5%. This defect's two were 8% low and 5% high. HSE06's gap of amorphous InGaZnO₄ is 21% under measured ones, and DD-PBE0's and HISS's are 8 to 9% over.", "cell": {"atoms": "Sn52 O104", "side_Å": 12.68, "film's_density_g/cm³": 6.41}, "site": "cell 1, site 122 (Sn2), an O that was chosen at random, apart from its cell's others", "that_O_in_the_perfect_film": {"its_metals_(and_how_many_O_each_has)": "Sn at 1.95 Å (6 O), Sn at 1.97 Å (6 O)", "Bader_charge_e": -1.28, "electron's_potential_energy_over_the_mean_at_O_eV": 0.71, "atoms_within_3.5_Å_xyz": "O 0.00 0.00 0.00; Sn -0.01 1.29 1.46; Sn -1.32 -1.14 -0.90; O 1.46 1.90 -1.57; O -1.41 0.09 -2.50; O 0.96 -0.16 2.71; O -1.55 -2.45 0.59; O 1.60 -0.50 -2.56; O -2.13 1.85 1.31; O -3.11 -0.30 -0.09; Sn 0.35 1.03 -2.96; O -0.15 -2.67 -1.71; O 0.03 3.15 0.57; O 3.03 -0.27 1.06; O 1.91 2.09 1.83; Sn 3.04 0.67 -1.33; O -1.89 -0.52 2.79"}, "cell's_gap_eV": {"r²SCAN": 0.97, "HSE06": 1.98, "DD-PBE0": 2.77, "HISS": 2.97, "HSE06, relaxed": 2.14}, "calculated_static_permittivity_in_the_correction": 13.4, "charges": [{"charge": "+1", "starting_structures": "28, of which 1 went to another place or bonding", "hydrogen_is": "H on metal", "hydrogen": [{"nearest_O_Å": 2.473, "its_metals": "Sn at 1.73 Å (5 O), Sn at 2.27 Å (6 O)", "Bader_charge_e": -0.36}], "from_the_chosen_site_Å": 0.42, "film's_change": {"furthest_move": "O by 1.20 Å", "move_over_0.5_Å": "2 O", "bonds_broken": "3 Sn–O", "bonds_made": "2 Sn–O"}, "atoms_within_3.5_Å_xyz": "H 0.00 0.00 0.00; Sn 0.17 1.17 1.26; Sn -0.98 -1.50 -1.40; O 0.95 -0.95 -2.08; O 1.23 -0.37 2.40; O -2.73 -0.47 -0.40; O -1.96 1.72 1.10; O -1.18 -2.57 0.26; O 1.66 1.53 -1.76; O 0.22 3.00 0.32; O -1.36 -0.01 -2.72; O -1.62 -0.70 2.52; O 2.14 1.91 1.54; O 3.20 -0.41 0.61; Sn 0.53 0.77 -3.18", "H's_wavenumbers_cm⁻¹": [1798, 662, 615], "formation_energy_eV": {"r²SCAN": 2.18, "HSE06": 2.1, "DD-PBE0": 2.44, "HISS": 2.64, "HSE06, relaxed": 2.17}, "of_which_the_images'_correction_in_r²SCAN_eV": 0.09, "a_lower_form_one_hop_away": {"hop": "from H on metal to a hydroxyl", "barrier_in_r²SCAN_eV": 0.64, "formation_energy_eV": {"r²SCAN": 1.25, "HSE06": 1.18, "DD-PBE0": 1.54, "HISS": 1.87, "HSE06, relaxed": 1.25}}, "to_add_for_a_free_energy_eV": {"for its O, against 0.2 bar of O₂": {"100 °C": -0.38}, "for its H, against 0.05 bar of H₂": {"100 °C": 0.3}, "note": "Those two gases can't be in equilibrium together. In H₂, water sets a far lower potential for O, which wasn't calculated."}}, {"charge": "0", "starting_structures": "7, of which 7 gave electrons to the conduction band", "no_form": "r²SCAN found none here, and the hybrids weren't tried."}, {"charge": "−1", "starting_structures": "74, of which 49 gave electrons to the conduction band and 3 went to another place or bonding", "hydrogen_is": "H on metal", "hydrogen": [{"nearest_O_Å": 2.406, "its_metals": "Sn at 1.72 Å (5 O)", "Bader_charge_e": -0.36}], "trapped_electrons": {"of_the_highest_filled_level": "Sn with 3 O has 34% (and gains 0.97 e)"}, "from_the_chosen_site_Å": 0.44, "film's_change": {"furthest_move": "Sn by 1.30 Å", "move_over_0.5_Å": "1 Sn and 2 O", "bonds_broken": "5 Sn–O", "bonds_made": "1 Sn–O"}, "atoms_within_3.5_Å_xyz": "H 0.00 0.00 0.00; Sn 0.13 1.08 1.33; Sn -1.07 -1.54 -1.50; O 0.90 -0.97 -2.01; O -2.01 1.74 0.95; O 1.27 -0.30 2.53; O 1.64 1.52 -1.81; O -2.80 -0.52 -0.56; O -1.30 -2.61 0.14; O 0.21 2.94 0.32; O -1.82 -0.55 2.30; O -1.35 -0.09 -2.89; O 3.15 -0.45 0.55; O 2.11 1.91 1.55; Sn 0.54 0.73 -3.22; Sn 0.63 -2.27 2.39", "H's_wavenumbers_cm⁻¹": [1827, 661, 607], "trapped_electrons'_Kohn–Sham_level_eV": {"r²SCAN": -0.01, "HSE06": -0.51, "DD-PBE0": -1.22, "HISS": -0.98, "HSE06, relaxed": -0.73}, "formation_energy_eV": {"r²SCAN": 4.36, "HSE06": 3.94, "DD-PBE0": 3.62, "HISS": 3.92, "HSE06, relaxed": 3.86}, "of_which_the_images'_correction_in_r²SCAN_eV": 0.1, "to_add_for_a_free_energy_eV": {"for its O, against 0.2 bar of O₂": {"100 °C": -0.38}, "for its H, against 0.05 bar of H₂": {"100 °C": 0.31}, "note": "Those two gases can't be in equilibrium together. In H₂, water sets a far lower potential for O, which wasn't calculated."}}], "level_(+1/−1)_from_the_conduction_edge_eV": {"r²SCAN": 1.09, "HSE06": 0.92, "DD-PBE0": 0.59, "HISS": 0.64, "HSE06, relaxed": 0.84}, "that_level_with_the_lower_forms_one_hop_away_eV": {"r²SCAN": 1.55, "HSE06": 1.38, "DD-PBE0": 1.04, "HISS": 1.03, "HSE06, relaxed": 1.3}, "stable_charge_at_the_conduction_edge,_before_any_hop": {"r²SCAN": "+1", "HSE06": "+1", "DD-PBE0": "+1", "HISS": "+1", "HSE06, relaxed": "+1"}, "those_methods_agree_on_it": true, "formation_energy_of_this_site's_vacancy_with_no_H,_before_any_settling_elsewhere,_by_charge_eV": {"+2": {"r²SCAN": 2.33, "HSE06": 2.28, "DD-PBE0": 2.99, "HISS": 3.42, "HSE06, relaxed": 2.41}, "0": {"r²SCAN": 2.51, "HSE06": 2.27, "DD-PBE0": 2.3, "HISS": 2.75, "HSE06, relaxed": 2.25}}, "energy_of_filling_it_from_H₂,_for_each_H,_with_electrons_at_the_conduction_edge_eV": {"from charge 0 to +1": {"r²SCAN": -0.32, "HSE06": -0.17, "DD-PBE0": 0.14, "HISS": -0.11, "HSE06, relaxed": -0.07}, "from charge +2 to +1": {"r²SCAN": -0.15, "HSE06": -0.18, "DD-PBE0": -0.54, "HISS": -0.78, "HSE06, relaxed": -0.23}}, "notes": ["At charge −1, in r²SCAN, the highest filled level lies over the conduction edge or within 0.3 eV of it, so in a larger cell the band may take its electrons.", "At charge −1, a start in which the vacancy or its H went to another place or bonding lay 2.2 eV lower in the search."], "note_on_the_runs": "A run of rough relaxations has up to four, with the time of all and the steps of the longest.", "run_times": ["rough r²SCAN relaxations of a search, in our DFT code, 38 runs (156 atoms): 56 to 4,218 s each on 4 vCPUs (AMD EPYC, Intel Xeon).", "relaxations with a learned potential, and not DFT, 2 runs (156 atoms): 4 to 6 s each on one shared H100.", "r²SCAN relaxation and single point, in our DFT code, 4 runs (156 atoms): 168 to 546 s each on 8 vCPUs (AMD EPYC, Intel Xeon).", "single points in HSE06, DD-PBE0, HISS, with the search for lower states, in our DFT code, 2 runs (156 atoms): 622 to 861 s each on 16 vCPUs (AMD EPYC, Intel Xeon).", "HSE06 relaxation and single point, in our DFT code, 2 runs (156 atoms): 378 to 385 s each on 16 vCPUs (AMD EPYC).", "r²SCAN force constants by finite differences, in our DFT code, 3 runs (156 atoms): 291 to 396 s each on 8 vCPUs (Intel Xeon).", "the molecule O₂ in each method, in our DFT code (2 atoms): 82 s on one H200.", "the molecule H₂ in each method, in our DFT code (2 atoms): 61 s on one H200.", "single points in HSE06, DD-PBE0, HISS, with the search for lower states, in our DFT code (156 atoms): 46 s on one H100.", "HSE06 relaxation and single point, in our DFT code (156 atoms): 20 s on one H100.", "single points in r²SCAN, HSE06, DD-PBE0, HISS, with the search for lower states, in our DFT code (156 atoms): 149 s on one H100.", "single points in HSE06, with the search for lower states, in our DFT code (156 atoms): 34 s on one H100."]}